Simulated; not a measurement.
{"formula": "TiCr3Ni12", "space_group": "P4/mmm", "property": "magnetocrystalline anisotropy and orbital moments", "method": {"name": "r²SCAN with spin–orbit coupling, in the projected form, by second variation, summed by tetrahedra", "program": "dft", "known_error": "On 20 ferromagnetic metals in our tests, given their measured structures and orders, it had the measured easy direction for 16 and the anisotropy constant within a factor of two for 10, but another order can reverse its sign. r²SCAN has no unique form for spins that can tilt. On 60 random magnets with small cells, in the DFT code but with smearing, older PAW data and coarser k-meshes, the spin–orbit part in its multicollinear form, which we trust less, differed from the projected form's by a median of 21%, and had the other sign for 6. In the projected form, second variation came within 10% of self-consistent runs for 56 of the 58 of those that had both."}, "notes": ["These values belong to the calculated collinear order, which may well not be the real one, and another order would have others.", "The anisotropy is for 0 K, and includes the dipolar energy. We haven't tested the orbital moments against measurements.", "An element's sites are numbered as they come in the structure.", "The remaining notes are on the crystal's structure and ground state.", "r²SCAN puts the magnetic metals Cr, Fe and Co too low in energy beside many of their compounds, so one that has been made can seem unstable, most of all where that element is among its competing phases.", "r²SCAN can give a metal moments that are too large, or that the real one lacks, and can choose the wrong order."], "caution": "The crystal's structure or ground state is in some doubt; see the notes after the results.", "values": {"anisotropy_constant_MJ_per_m3": -0.077, "anisotropy_energy_meV_per_magnetic_atom": -0.028, "easy_plane_at_right_angles_to": "c", "direction_is_clear_of_the_k_point_error": true, "field_that_turns_it_out_of_the_plane_T": 0.44, "spin_magnetisation_T": 0.44, "orbital_moments_μB": {"spins along c": {"Ti": -0.004, "Cr1": 0.004, "Cr2": 0.003, "Ni1": 0.004, "Ni2": 0.028, "Ni3": 0.02, "Ni4": 0.01, "Ni5": 0.026}, "spins along a": {"Ti": -0.005, "Cr1": 0.006, "Cr2": 0.0, "Ni1": 0.005, "Ni2": 0.03, "Ni3": 0.022, "Ni4": 0.009, "Ni5": 0.026}}}, "structure": {"cell": {"a": 3.54, "c": 14.161}, "sites": [["Ti", "1a", 0, 0, 0], ["Cr", "1b", 0, 0, 0.5], ["Cr", "2g", 0, 0, 0.2528], ["Ni", "1c", 0.5, 0.5, 0], ["Ni", "1d", 0.5, 0.5, 0.5], ["Ni", "2h", 0.5, 0.5, 0.2509], ["Ni", "4i", 0, 0.5, 0.1267], ["Ni", "4i", 0, 0.5, 0.3754]], "relaxed_in": "r²SCAN", "starting_structure": "a calculated one from the Alexandria database"}, "ground_state": {"method": "r²SCAN", "program": "dft", "energy_above_hull_meV_per_atom": 26, "magnetic_order": "ferromagnetic", "kind_of_order_is_decided_in_this_method": false}, "notes_on_the_results": {"notes": ["Spin–orbit coupling is added to the collinear state by second variation. In r²SCAN the spin moments within atomic spheres are Cr1 2.63, Cr2 2.55, Ni1 −0.07, Ni2 −0.19, Ni3 −0.15, Ni4 −0.07, Ni5 −0.19 μB.", "The spins lie in the plane at right angles to c. Along c they cost 0.0284 meV per magnetic atom more, so K = −0.077 MJ/m³, to within about 0.018 from the k-points and how they are summed.", "In meV per magnetic atom, the energy along a less that along c is made of −0.0065 from spin–orbit coupling in second variation with smearing, −0.0098 from removing the smearing and −0.0121 from the dipolar fields between the atoms (without a sample's shape). Half the change in each element's spin–orbit energy is Ti −0.0005, Cr −0.0086, Ni +0.0024. That splits what two elements cause together equally between them, and would add up to the first part if second order were exact. The shares leave out what removing the smearing adds, so they are at best a rough guide to which element causes the anisotropy.", "Orbital moments are means over a site's atoms, projected on orthogonalised (Löwdin) atomic orbitals, in second variation, and positive where parallel to the atom's spin.", "As a magnet it has no easy axis, and so no magnetic hardness.", "The dipolar part is summed over the spin density of the run without spin–orbit coupling. It leaves out each atom's field on itself, taking an atom to be all the points that lie nearest to it.", "In its projected form, r²SCAN sees the spin density only along the direction that is being tested, so a tilt of the spins away from that direction has no exchange field.", "The finest k-mesh has 2,904 points. The directions' energies are summed on it by tetrahedra, which have no smearing but converge more slowly with the k-mesh. The density, the spin and orbital moments and the elements' shares have a Gaussian smearing of 0.1 eV. The PAW data and the cutoff, of 528 eV, are the defaults of the DFT code.", "The remaining notes are on the crystal's structure and ground state.", "The magnetic order is undecided, since the lowest states are too close to rank with confidence."]}, "run_times": {"this_property": ["r²SCAN single point (16 atoms, 363 k-points, spin-polarised): 27 s on 8 vCPUs (Intel Xeon).", "NumPy and SciPy, dipolar sum over the spin density: 8 s on 8 vCPUs (Intel Xeon).", "r²SCAN single point with force-theorem magnetic anisotropy, continued from the converged state (16 atoms, 363 k-points, 2,904-point k-mesh for the non-self-consistent bands, spin-polarised): 7.3 min on 8 vCPUs (Intel Xeon).", "Together these used 63 vCPU-minutes."]}}